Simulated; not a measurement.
{"series": "ZrO2 with 2 X on cation sites and 1 anion vacancy, in a cell of 32 formula units, as a (001) film at +3% strain", "what_changes": "the element X", "about": "These values are gathered from the members' own records, and the series may have further members that aren't given here. A pair of members is compared in the methods that have both. The methods disagree on it if two put it in opposite orders, each by more than any stated margin, and it's otherwise too close to tell if one is within that margin. Signs are counted likewise. A percentage is null where the mean size is within the margin. Agreement between methods doesn't show that they're right.", "quantities": [{"quantity": "the monoclinic (P2₁/c) phase's energy over that of the polar phase in the film's named orientation, in meV per formula unit", "methods_and_checks": ["DFT, from structures that the learned potential PET-MAD proposed. Each semilocal functional has its own relaxations, and any other method is a single point on those of r²SCAN+rVV10. A film is a bulk cell, strained from its own composition's stress-free polar phase. This phase takes its lowest orientation on that plane in r²SCAN+rVV10, while the polar one that it's set against isn't turned. The other methods mostly keep that orientation, which needn't be their lowest. The nearest checks against measurements follow, for r²SCAN+rVV10. The tetragonal phase's energy over the monoclinic's at 0 K, against the heats of that change in hot HfO2 and ZrO2: 28% too high on 2 values (mark 30%); the change is 98% off. This missed our marks. Whether the dopants with which one lab found a high remanent polarisation (Y, La, Sr, Ba, Nd, Sm and Er) favour polar over monoclinic HfO2, at 6.25%, more than those with a low one (Al, Ga, In, Mg, Co and Ni): 42 of 42 pairs go the right way. This met our marks. The order within either group wasn't tested. Which way HfO2's phases move with more Y, Sr, Ba, Mg or Ce, against experiment: 5 of 6 go the right way. This met our marks. The wrong one is Mg's."], "members": [{"member": "Al", "note": "No value, as the polar phase relaxed to a structure nearer to the monoclinic phase."}, {"member": "Y", "note": "The polar phase isn't kept in r²SCAN.", "r²SCAN+rVV10": -87.8, "PBEsol": -104.8, "LDA": -95.8, "HSE06": -119.1}, {"member": "La", "note": "The polar phase isn't kept in r²SCAN.", "r²SCAN+rVV10": -64.1, "PBEsol": -81.7, "LDA": -73.5, "HSE06": -92.6}, {"member": "Gd", "r²SCAN+rVV10": -86.2, "r²SCAN": -99.9, "PBEsol": -103.5, "LDA": -94.0, "HSE06": -116.9}, {"member": "Ga", "note": "The polar phase isn't kept in r²SCAN. Its own record lists a doubt. The cell that is listed as the polar phase is strongly distorted, and lies 27% of the way to the tetragonal phase.", "PBEsol": -101.0, "LDA": -92.1, "HSE06": -113.4}, {"member": "Sc", "r²SCAN+rVV10": -97.5, "r²SCAN": -110.0, "PBEsol": -113.3, "LDA": -105.6, "HSE06": -126.4}]}, {"quantity": "the best-oriented polar phase's energy over that of the polar phase in the film's named orientation, in meV per formula unit", "methods_and_checks": ["DFT, from structures that the learned potential PET-MAD proposed. Each semilocal functional has its own relaxations, and any other method is a single point on those of r²SCAN+rVV10. A film is a bulk cell, strained from its own composition's stress-free polar phase. This phase takes its lowest orientation on that plane in r²SCAN+rVV10, while the polar one that it's set against isn't turned. The other methods mostly keep that orientation, which needn't be their lowest. The nearest checks against measurements follow, for r²SCAN+rVV10. The tetragonal phase's energy over the monoclinic's at 0 K, against the heats of that change in hot HfO2 and ZrO2: 28% too high on 2 values (mark 30%); the change is 98% off. This missed our marks. Whether the dopants with which one lab found a high remanent polarisation (Y, La, Sr, Ba, Nd, Sm and Er) favour polar over monoclinic HfO2, at 6.25%, more than those with a low one (Al, Ga, In, Mg, Co and Ni): 42 of 42 pairs go the right way. This met our marks. The order within either group wasn't tested. Which way HfO2's phases move with more Y, Sr, Ba, Mg or Ce, against experiment: 5 of 6 go the right way. This met our marks. The wrong one is Mg's."], "members": [{"member": "Al", "note": "No value, as the polar phase relaxed to a structure nearer to the monoclinic phase."}, {"member": "Y", "note": "The polar phase isn't kept in r²SCAN.", "r²SCAN+rVV10": -23.7, "PBEsol": -22.0, "LDA": -22.3, "HSE06": -24.5}, {"member": "La", "note": "The polar phase isn't kept in r²SCAN.", "r²SCAN+rVV10": -23.8, "PBEsol": -22.1, "LDA": -22.8, "HSE06": -24.0}, {"member": "Gd", "r²SCAN+rVV10": -24.0, "r²SCAN": -23.4, "PBEsol": -22.4, "LDA": -22.7, "HSE06": -24.4}, {"member": "Ga", "note": "The polar phase isn't kept in r²SCAN. Its own record lists a doubt. The cell that is listed as the polar phase is strongly distorted, and lies 27% of the way to the tetragonal phase.", "PBEsol": -17.0, "LDA": -17.1, "HSE06": -19.7}, {"member": "Sc", "r²SCAN+rVV10": -23.2, "r²SCAN": -22.8, "PBEsol": -21.4, "LDA": -21.6, "HSE06": -24.0}]}, {"quantity": "the polar phase's gap, in eV", "methods_and_checks": ["DFT, from structures that the learned potential PET-MAD proposed. Each semilocal functional has its own relaxations, and any other method is a single point on those of r²SCAN+rVV10. A film is a bulk cell, strained from its own composition's stress-free polar phase. The gap counts a defect's level. The nearest checks against measurements follow. The HSE06 gap, against a film of Hf0.5Zr0.5O2: 6% too high on 1 value (mark 10%). This met our marks."], "members": [{"member": "Al", "note": "No value, as the polar phase relaxed to a structure nearer to the monoclinic phase."}, {"member": "Y", "note": "The polar phase isn't kept in r²SCAN.", "r²SCAN+rVV10": 3.74, "PBEsol": 3.36, "LDA": 3.29, "HSE06": 4.84}, {"member": "La", "note": "The polar phase isn't kept in r²SCAN.", "r²SCAN+rVV10": 3.78, "PBEsol": 3.37, "LDA": 3.31, "HSE06": 4.85}, {"member": "Gd", "r²SCAN+rVV10": 3.86, "r²SCAN": 3.93, "PBEsol": 3.44, "LDA": 3.4, "HSE06": 4.96}, {"member": "Ga", "note": "The polar phase isn't kept in r²SCAN. Its own record lists a doubt. The cell that is listed as the polar phase is strongly distorted, and lies 27% of the way to the tetragonal phase.", "r²SCAN+rVV10": 3.88, "PBEsol": 3.48, "LDA": 3.44, "HSE06": 5.0}, {"member": "Sc", "r²SCAN+rVV10": 3.81, "r²SCAN": 3.91, "PBEsol": 3.44, "LDA": 3.36, "HSE06": 4.94}], "agreement": {"margin": 0.03, "all methods": {"on_each_member's_sign": {"agree": 5, "disagree": 0}, "on_each_pair's_order": {"agree": 6, "disagree": 0, "too_close_to_tell": 4}}, "PBEsol against r²SCAN+rVV10": {"on_each_member's_sign": {"agree": 5, "disagree": 0}, "on_each_pair's_order": {"agree": 6, "disagree": 0, "too_close_to_tell": 4}, "mean_difference": -0.396, "mean_absolute_difference_as_percent_of_the_mean_size": 10.4, "mean_absolute_difference_in_changes_between_members_as_percent_of_their_mean_size": 36.1}, "LDA against r²SCAN+rVV10": {"on_each_member's_sign": {"agree": 5, "disagree": 0}, "on_each_pair's_order": {"agree": 7, "disagree": 0, "too_close_to_tell": 3}, "mean_difference": -0.454, "mean_absolute_difference_as_percent_of_the_mean_size": 11.9, "mean_absolute_difference_in_changes_between_members_as_percent_of_their_mean_size": 19.4}, "HSE06 against r²SCAN+rVV10": {"on_each_member's_sign": {"agree": 5, "disagree": 0}, "on_each_pair's_order": {"agree": 6, "disagree": 0, "too_close_to_tell": 4}, "mean_difference": 1.1, "mean_absolute_difference_as_percent_of_the_mean_size": 28.9, "mean_absolute_difference_in_changes_between_members_as_percent_of_their_mean_size": 38.9}, "r²SCAN against r²SCAN+rVV10": {"on_each_member's_sign": {"agree": 2, "disagree": 0}, "on_each_pair's_order": {"agree": 0, "disagree": 0, "too_close_to_tell": 1}, "mean_difference": 0.085, "mean_absolute_difference_as_percent_of_the_mean_size": 2.2, "mean_absolute_difference_in_changes_between_members_as_percent_of_their_mean_size": 60.0}}}, {"quantity": "the barrier to uniform reversal across the cation planes, in meV per formula unit", "methods_and_checks": ["DFT, from structures that the learned potential PET-MAD proposed. Each semilocal functional has its own relaxations, and any other method is a single point on those of r²SCAN+rVV10. A film is a bulk cell, strained from its own composition's stress-free polar phase. A barrier is its top over the starting state, so it leaves out the larger climb from any lower structure on the way. Barriers have no measured values. The nearest checks against measurements follow, for r²SCAN+rVV10. The steepest slope of a uniform reversal's energy against its polarisation, on the route where it's least, against the coercive fields along c of (111) HfO2 films with Ce, Y or Zr: 7.7 times as large on 5 values (mark 50%). This missed our marks. Films switch by nuclei and moving walls."], "members": [{"member": "Al", "note": "No value, as the polar phase relaxed to a structure nearer to the monoclinic phase."}, {"member": "Y", "note": "The polar phase isn't kept in r²SCAN.", "r²SCAN+rVV10": 145.7, "PBEsol": 146.4, "LDA": 128.9, "HSE06": 190.9}, {"member": "La", "note": "The polar phase isn't kept in r²SCAN.", "r²SCAN+rVV10": 143.0, "PBEsol": 142.9, "LDA": 125.6, "HSE06": 187.3}, {"member": "Gd", "r²SCAN+rVV10": 154.3, "r²SCAN": 176.2, "PBEsol": 154.8, "LDA": 137.6, "HSE06": 200.9}, {"member": "Ga", "note": "The polar phase isn't kept in r²SCAN. Its own record lists a doubt. The cell that is listed as the polar phase is strongly distorted, and lies 27% of the way to the tetragonal phase.", "PBEsol": 160.0, "LDA": 139.9, "HSE06": 211.7}, {"member": "Sc", "r²SCAN+rVV10": 145.0, "r²SCAN": 165.8, "PBEsol": 144.5, "LDA": 127.8, "HSE06": 188.5}]}, {"quantity": "the barrier on the lowest free path found, in meV per formula unit", "methods_and_checks": ["DFT, from structures that the learned potential PET-MAD proposed. Each semilocal functional has its own relaxations, and any other method is a single point on those of r²SCAN+rVV10. A film is a bulk cell, strained from its own composition's stress-free polar phase. A barrier is its top over the starting state, so it leaves out the larger climb from any lower structure on the way. On a free path the rows of atoms needn't reverse in step, so its barrier depends on the cell's size. The main method is r²SCAN+rVV10. The other methods have only the saddle that is highest in the main one. Barriers have no measured values. The nearest checks against measurements follow, for r²SCAN+rVV10. The steepest slope of a uniform reversal's energy against its polarisation, on the route where it's least, against the coercive fields along c of (111) HfO2 films with Ce, Y or Zr: 7.7 times as large on 5 values (mark 50%). This missed our marks. Films switch by nuclei and moving walls."], "members": [{"member": "Al", "note": "No value, as the polar phase relaxed to a structure nearer to the monoclinic phase."}, {"member": "Y", "note": "The polar phase isn't kept in r²SCAN. Its rows are in step at its top. Not every route had a reversed state to search towards. Its own record lists a doubt. In PET-MAD the free path passes through a structure 90 meV per formula unit below both polar states. The barrier that is given counts from the start, and the climb out of that structure is larger. The structure found as the free path's top lies no higher than an end of its path in HSE06 (8.7 meV per formula unit), so it's no top there, and isn't given as a barrier.", "r²SCAN+rVV10": 15.4, "PBEsol": 13.6, "LDA": 18.8}, {"member": "La", "note": "The polar phase isn't kept in r²SCAN. Not every route had a reversed state to search towards.", "r²SCAN+rVV10": 44.2, "PBEsol": 32.6, "LDA": 32.9, "HSE06": 45.1}, {"member": "Gd", "note": "Its own record lists a doubt. In PET-MAD the free path passes through a structure 90 meV per formula unit below both polar states. The barrier that is given counts from the start, and the climb out of that structure is larger. The structure found as the free path's top lies no higher than an end of its path in HSE06 (-1.7 meV per formula unit), so it's no top there, and isn't given as a barrier.", "r²SCAN": 1.5, "PBEsol": 3.7, "LDA": 8.6}, {"member": "Ga", "note": "The polar phase isn't kept in r²SCAN. Not every route had a reversed state to search towards. Its own record lists a doubt. The cell that is listed as the polar phase is strongly distorted, and lies 27% of the way to the tetragonal phase.", "PBEsol": 45.4, "LDA": 44.5, "HSE06": 56.8}, {"member": "Sc", "note": "Its rows are in step at its top. Its own record lists a doubt. In r²SCAN no saddle was found near the free path's top, so it has no value there. In PET-MAD the free path passes through a structure 93 meV per formula unit below both polar states. The barrier that is given counts from the start, and the climb out of that structure is larger. The structure found as the free path's top lies no higher than an end of its path in HSE06 (-2.1 meV per formula unit), so it's no top there, and isn't given as a barrier.", "r²SCAN+rVV10": 6.2, "PBEsol": 5.2, "LDA": 11.2}]}, {"quantity": "the polarisation that reverses by the tetragonal structure, in μC/cm²", "methods_and_checks": ["DFT, from structures that the learned potential PET-MAD proposed. Each semilocal functional has its own relaxations, and any other method is a single point on those of r²SCAN+rVV10. A film is a bulk cell, strained from its own composition's stress-free polar phase. The nearest checks against measurements follow, for r²SCAN+rVV10. The polarisation by the tetragonal route, against spontaneous ones inferred from Y-doped HfO2 films: 12% off on 3 values (mark 20%). This met our marks. That polarisation, against √3 times the remanent one of (111) HfO2 films with Ce, Y or Zr: 2.1 times as large on 5 values (mark 20%); the changes are 46% off; 2 of 2 go the right way. This missed our marks. A remanent value counts only the part of a film that is polar and switches."], "members": [{"member": "Al", "note": "No value, as the polar phase relaxed to a structure nearer to the monoclinic phase."}, {"member": "Y", "note": "The polar phase isn't kept in r²SCAN.", "r²SCAN+rVV10": 35.9, "PBEsol": 37.4, "LDA": 41.9}, {"member": "La", "note": "No value, as the reversed state relaxed to a structure nearer to the monoclinic phase."}, {"member": "Gd", "note": "Its own record lists a doubt. In r²SCAN, the reversed state of the route by the tetragonal structure relaxed to a structure nearer to the monoclinic phase.", "r²SCAN+rVV10": 36.3, "PBEsol": 37.8, "LDA": 42.3}, {"member": "Ga", "note": "No value, as the reversed state relaxed to a structure nearer to the monoclinic phase."}, {"member": "Sc", "r²SCAN+rVV10": 37.5, "r²SCAN": 34.1, "PBEsol": 38.6, "LDA": 43.0}], "agreement": {"margin": 0.3, "all methods": {"on_each_member's_sign": {"agree": 3, "disagree": 0}, "on_each_pair's_order": {"agree": 3, "disagree": 0}}, "PBEsol against r²SCAN+rVV10": {"on_each_member's_sign": {"agree": 3, "disagree": 0}, "on_each_pair's_order": {"agree": 3, "disagree": 0}, "mean_difference": 1.37, "mean_absolute_difference_as_percent_of_the_mean_size": 3.7, "mean_absolute_difference_in_changes_between_members_as_percent_of_their_mean_size": 25.0}, "LDA against r²SCAN+rVV10": {"on_each_member's_sign": {"agree": 3, "disagree": 0}, "on_each_pair's_order": {"agree": 3, "disagree": 0}, "mean_difference": 5.83, "mean_absolute_difference_as_percent_of_the_mean_size": 16.0, "mean_absolute_difference_in_changes_between_members_as_percent_of_their_mean_size": 31.2}}}, {"quantity": "the polarisation that reverses across the cation planes, in μC/cm²", "methods_and_checks": ["DFT, from structures that the learned potential PET-MAD proposed. Each semilocal functional has its own relaxations, and any other method is a single point on those of r²SCAN+rVV10. A film is a bulk cell, strained from its own composition's stress-free polar phase. The nearest checks against measurements follow, for r²SCAN+rVV10. The polarisation by the tetragonal route, against spontaneous ones inferred from Y-doped HfO2 films: 12% off on 3 values (mark 20%). This met our marks. That polarisation, against √3 times the remanent one of (111) HfO2 films with Ce, Y or Zr: 2.1 times as large on 5 values (mark 20%); the changes are 46% off; 2 of 2 go the right way. This missed our marks. A remanent value counts only the part of a film that is polar and switches."], "members": [{"member": "Al", "note": "No value, as the polar phase relaxed to a structure nearer to the monoclinic phase."}, {"member": "Y", "note": "The polar phase isn't kept in r²SCAN.", "r²SCAN+rVV10": 72.3, "PBEsol": 71.6, "LDA": 68.6}, {"member": "La", "note": "The polar phase isn't kept in r²SCAN.", "r²SCAN+rVV10": 72.2, "PBEsol": 72.1, "LDA": 68.8}, {"member": "Gd", "r²SCAN+rVV10": 72.2, "r²SCAN": 75.0, "PBEsol": 71.4, "LDA": 68.9}, {"member": "Ga", "note": "The polar phase isn't kept in r²SCAN. Its own record lists a doubt. The cell that is listed as the polar phase is strongly distorted, and lies 27% of the way to the tetragonal phase.", "PBEsol": 75.9, "LDA": 73.4}, {"member": "Sc", "r²SCAN+rVV10": 72.0, "r²SCAN": 74.8, "PBEsol": 71.5, "LDA": 68.6}]}]}